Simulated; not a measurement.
{"formula": "HfTi5Fe4", "space_group": "P4/mmm", "property": "Mössbauer parameters", "of": {"nucleus": "57Fe"}, "method": {"name": "r²SCAN", "program": "dft", "known_error": "In our tests its isomer shifts missed 37 measured ones by 0.07 mm/s on average, and its splittings were typically a quarter off, but far more in FeSi, FeP and FeSe and where d orbitals are nearly degenerate."}, "notes": ["The parameters are for atoms at rest. Velocities are for the γ ray of 14.41 keV. The splitting has the sign of eQVzz, for the excited level's tabulated quadrupole moment Q of +160 mb (Stone, IAEA, INDC(NDS)-0833, 2021). A site's number counts its element's sites in the structure's order.", "The isomer shift is against α-iron, at room temperature, from the density at the nucleus by a straight line that is fitted to the measured shifts of 37 sites.", "Spin–orbit coupling is left out, which can move the gradients at and beside Hf. In our tests it moved some heavy elements' by next to nothing, and Bi's in Bi₂Se₃ by over half.", "The remaining notes are on the crystal's structure and ground state.", "r²SCAN puts the magnetic metals Cr, Fe and Co too low in energy beside many of their compounds, so one that has been made can seem unstable, most of all where that element is among its competing phases."], "caution": "The crystal's structure or ground state is in some doubt; see the notes after the results.", "structure": {"cell": {"a": 2.962, "c": 15.951}, "sites": [["Hf", "1a", 0, 0, 0], ["Ti", "1d", 0.5, 0.5, 0.5], ["Ti", "2h", 0.5, 0.5, 0.1328], ["Ti", "2h", 0.5, 0.5, 0.3162], ["Fe", "2g", 0, 0, 0.2246], ["Fe", "2g", 0, 0, 0.4083]], "relaxed_in": "r²SCAN", "starting_structure": "a calculated one from the Alexandria database"}, "values": {"sites": {"Fe1": {"isomer_shift_mm_per_s": -0.27, "quadrupole_splitting_mm_per_s": -0.06, "Vzz_1e21_V_per_m2": -0.34, "asymmetry": 0, "Vzz_axis": "along c"}, "Fe2": {"isomer_shift_mm_per_s": -0.26, "quadrupole_splitting_mm_per_s": -0.12, "Vzz_1e21_V_per_m2": -0.73, "asymmetry": 0, "Vzz_axis": "along c"}}, "mean_isomer_shift_mm_per_s": -0.27}, "ground_state": {"method": "r²SCAN", "program": "dft", "energy_above_hull_meV_per_atom": 50, "magnetic_order": "none", "kind_of_order_is_decided_in_this_method": false}, "notes_on_the_results": {"notes": ["By Löwdin's projections, Fe1's d orbitals hold 7.00 electrons, and dxy + dx²−y² − (dxz + dyz)/2 − dz² is −0.02, with z along the axis of Vzz; Fe2's d orbitals hold 6.99 electrons, and dxy + dx²−y² − (dxz + dyz)/2 − dz² is −0.02, with z along the axis of Vzz. These counts move charge from anions to cations, so they compare only between sites with like neighbours, and to about 0.03 electron. A positive imbalance makes Vzz more positive, but uneven p orbitals, which aren't counted, often outweigh it.", "The remaining notes are on the crystal's structure and ground state.", "The magnetic order is undecided, since the lowest states are too close to rank with confidence."]}, "run_times": {"this_property": ["r²SCAN single point with electric field gradients (10 atoms, 2,904 k-points): 30 s on 16 vCPUs (AMD EPYC).", "r²SCAN single point with electric field gradients (10 atoms, 1,350 k-points): 52 s on 4 vCPUs (AMD EPYC).", "r²SCAN single point (10 atoms, 676 k-points): 33 s on 4 vCPUs (AMD EPYC).", "Together these used 14 vCPU-minutes."]}}